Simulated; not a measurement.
{"material": "amorphous SiO₂/largely crystalline HfO₂ with an oxide layer of 50% Lu and 50% V", "family": "dipole layers between amorphous silica and largely crystalline hafnia", "design": {"dopant": "V", "codopant": "Lu", "share": 50}, "added_cations_1e14_per_cm2": {"Lu": 3.63, "V": 3.63}, "method": "Learned potentials made this structure. NEP89 quenched the two films, and PET-MAD relaxed them, and then, with every mass set to 25 u, melted the middle of the stack at 5000 K, held it at 3200 K for 4.5 ps, cooled it to 1400 K in 9 ps and then to 100 K, and relaxed it. r²SCAN at 500 eV (PAW, Γ point, dipole correction) then relaxed it for up to 12 steps, towards 0.12 eV/Å. Atoms tagged 0 stayed where the potentials put them, and those tagged 2 moved as one body. The undoped stacks' and crystalline oxides' values were calculated beforehand in the DFT code, with the same PAW files. A threshold shift is the vacuum step of a blank, which is the same stack with a layer of HfO₂, less this stack's.", "check_against_measurements": "This method missed its check: for six elements, differences between mean shifts were 0.32 V off, where 0.25 was allowed and predicting no change gives 0.44. That supports a large change's direction, and not its size. The other quantities are unchecked. No measured shift was compared for Lu. No measured shift was compared for V.", "limits": "There is no silicon channel, gate metal or fixed charge, and the layer was put at the interface by hand. The potentials have no explicit long-range electrostatics. PET-MAD's energies favour large dipoles more than r²SCAN's do, so it probably exaggerates differences between layers. The slab's free faces can set its gap. The melt's height is fixed by an assumed volume for each oxide, which the added thickness mostly repeats.", "note": "This is one small glass. Its step scatters from glass to glass by 0.6 to 1.2 V, depending on the layer, so only the mean of many is a prediction. A state's shares are as the DFT code divides it among the atoms, and another division would give other shares.", "zero_of_the_shifts": "The blank only adds HfO₂ to HfO₂, which should shift nothing, yet its vacuum step lies 0.26 ± 0.05 V from that of the stack with no layer, for an unknown cause. So the zero of these shifts is unsure by about that much, and those from the blank were mostly more negative than the measured ones. This layer's mean shift is negative from the blank and positive from the stack with no layer, so the calculation doesn't show which way it moves a threshold.", "threshold_shift_of_all_cells_V": {"mean": -0.132, "standard_error": 0.076, "cells": 128, "mean_from_the_stack_with_no_layer": 0.132}, "r2SCAN": {"vacuum_step_hafnia_less_silica_eV": -0.211, "slab_gap_eV": 2.101, "highest_filled_state_shares": {"O": 0.95, "Si": 0.0, "Hf": 0.05, "V": 0.0, "Lu": 0.0}, "lowest_empty_state_shares": {"O": 0.26, "Si": 0.0, "Hf": 0.03, "V": 0.71, "Lu": 0.0}, "threshold_shift_V": -1.464, "largest_force_left_eV_per_angstrom": 0.117, "dopants": {"Lu": {"effective_coordination_number": 5.48, "oxygen_bond_angstrom": 2.22, "share_of_its_oxygens_on_Si": 0.2, "share_of_its_oxygens_on_Hf": 0.7}, "V": {"effective_coordination_number": 3.9, "oxygen_bond_angstrom": 1.719, "share_of_its_oxygens_on_Si": 0.06, "share_of_its_oxygens_on_Hf": 0.75}}, "Si_O_Si_bridges": 45, "oxygens_on_one_Si": 6, "O_O_bonds": 0}, "structure_from_the_learned_potentials": {"cell_angstrom": [10.5, 10.5, 30.0], "elements": "O O O Si O O O Si Si Si O O O O Si O O O O O O O O O O Si Si O O O Si Si O Si O O Si O O O Si Si Si O Si O O Si O O O O O O O O Si O Si O O Si Si O Si O Si Si O Si O O O Hf O O Hf O O Hf O O O Hf O O Hf Hf Hf O O Hf Hf O O O Hf Hf O O O O O O O Hf O Hf Hf Hf O O O O O O O Hf O O Hf O O Hf O Hf O O O Hf Hf O Hf O O O O O O O O Hf Hf O V O O V O O O O O Lu O O Lu V O O O V O O O O Lu Lu", "tags": "100111011010110110000010100110101110001000001010011100100010110000110111221221111112122221112211212222122111121212221111221121111111212112222121111111111111111111111111", "positions_angstrom": [[6.816, 9.844, 9.806], [8.244, 7.063, 5.392], [1.873, 1.411, 7.211], [4.083, 5.105, 14.366], [9.976, 5.397, 20.477], [1.858, 5.806, 10.256], [1.326, 9.439, 7.48], [7.706, 6.505, 11.235], [9.887, 2.685, 9.874], [7.905, 9.722, 8.687], [9.048, 1.364, 13.488], [9.821, 8.393, 6.67], [6.984, 7.937, 11.538], [9.471, 7.806, 14.368], [4.308, 3.884, 6.6], [10.01, 3.961, 14.705], [6.859, 5.364, 12.01], [9.495, 9.501, 9.017], [7.973, 9.884, 5.476], [5.726, 4.216, 5.877], [7.394, 2.097, 5.744], [3.8, 10.243, 7.705], [7.147, 2.81, 12.589], [7.485, 3.846, 7.793], [7.661, 6.075, 9.646], [7.238, 3.66, 6.181], [0.405, 1.994, 6.96], [0.762, 3.124, 10.668], [9.195, 6.631, 11.882], [1.698, 5.361, 7.947], [6.081, 3.961, 12.107], [2.68, 9.256, 8.328], [1.506, 0.798, 18.309], [3.242, 9.202, 11.329], [9.014, 1.696, 10.853], [7.784, 0.582, 7.806], [1.443, 4.853, 6.416], [3.001, 4.612, 5.906], [4.608, 5.599, 15.818], [8.394, 4.509, 5.402], [8.338, 4.94, 8.651], [3.43, 1.327, 7.601], [1.965, 6.646, 8.886], [0.536, 7.417, 8.943], [6.444, 9.442, 11.312], [4.382, 4.26, 8.204], [9.163, 4.104, 9.738], [0.031, 8.687, 8.073], [7.431, 8.528, 7.649], [2.564, 9.656, 9.913], [2.602, 10.0, 12.585], [3.256, 0.767, 15.617], [0.649, 3.451, 6.324], [0.347, 5.81, 5.613], [4.836, 9.458, 11.424], [4.195, 2.248, 6.513], [9.213, 5.822, 5.928], [9.158, 5.789, 7.555], [9.953, 7.74, 12.842], [9.852, 1.128, 6.08], [7.111, 0.161, 12.152], [1.806, 4.34, 10.953], [8.248, 0.815, 6.253], [3.086, 7.684, 8.267], [8.273, 8.459, 6.233], [10.147, 2.132, 8.356], [2.32, 6.539, 12.565], [4.341, 3.346, 9.584], [3.798, 1.894, 9.073], [8.063, 1.478, 12.231], [2.923, 7.614, 11.477], [3.247, 3.753, 10.671], [9.182, 0.952, 22.332], [5.259, 9.788, 23.033], [3.603, 6.429, 13.544], [3.985, 2.646, 24.231], [5.458, 6.109, 22.72], [1.521, 2.44, 20.948], [9.57, 7.859, 21.934], [2.426, 4.202, 20.565], [8.417, 10.25, 18.754], [5.916, 1.852, 15.052], [9.256, 1.601, 16.546], [2.878, 7.671, 23.977], [4.073, 1.603, 19.658], [1.09, 4.322, 22.538], [5.352, 2.576, 22.69], [7.812, 0.909, 23.869], [0.421, 6.318, 22.52], [5.644, 3.463, 10.58], [1.494, 4.611, 18.798], [5.481, 3.002, 18.755], [2.638, 4.324, 23.84], [3.439, 9.626, 24.426], [8.918, 3.689, 22.0], [7.257, 6.762, 21.696], [0.02, 2.52, 22.797], [2.207, 0.74, 20.042], [6.057, 8.057, 23.522], [6.907, 5.896, 24.218], [3.844, 4.229, 22.195], [6.372, 4.294, 22.313], [3.475, 6.641, 18.151], [8.772, 9.43, 23.831], [1.184, 8.266, 23.068], [0.089, 6.048, 18.491], [6.678, 6.488, 17.723], [3.238, 9.538, 14.598], [6.745, 7.523, 19.842], [8.033, 7.53, 23.392], [1.065, 7.651, 19.153], [9.181, 2.579, 24.35], [8.928, 4.758, 18.164], [1.507, 2.654, 24.403], [1.608, 6.08, 24.281], [1.162, 0.663, 22.862], [3.409, 9.514, 20.014], [3.28, 7.454, 20.024], [0.995, 9.8, 14.725], [5.05, 6.542, 20.447], [10.269, 9.759, 22.269], [3.912, 7.699, 22.319], [6.146, 9.212, 20.93], [8.295, 1.635, 18.331], [6.196, 10.466, 24.608], [2.887, 4.888, 17.262], [0.444, 10.055, 20.431], [7.094, 4.19, 19.839], [3.948, 4.261, 19.23], [0.521, 7.855, 15.698], [5.325, 10.371, 19.493], [1.792, 4.952, 12.45], [7.944, 4.222, 23.716], [2.622, 8.13, 15.812], [6.475, 0.847, 22.304], [2.098, 6.163, 21.095], [5.52, 8.635, 18.493], [6.706, 2.661, 24.199], [9.337, 5.955, 23.728], [3.862, 0.849, 22.355], [4.063, 5.937, 24.239], [9.991, 9.051, 18.92], [2.737, 1.045, 24.001], [1.236, 6.02, 16.68], [8.745, 4.125, 20.228], [9.416, 2.679, 19.649], [0.059, 9.273, 17.026], [8.064, 5.76, 17.01], [2.731, 4.365, 14.914], [9.41, 6.865, 16.82], [8.757, 7.53, 19.259], [4.227, 3.064, 16.994], [1.036, 7.239, 13.254], [4.818, 7.61, 16.678], [1.263, 3.085, 16.562], [5.002, 8.974, 15.057], [0.811, 0.819, 16.362], [1.088, 3.492, 14.944], [7.659, 4.945, 15.621], [6.978, 2.854, 17.347], [4.973, 4.19, 13.308], [4.735, 1.569, 16.188], [5.338, 0.635, 17.455], [1.199, 1.975, 14.207], [10.062, 9.142, 12.09], [6.601, 1.527, 19.596], [8.044, 2.795, 15.23], [0.444, 0.279, 12.988]]}, "structure_after_r2SCAN": {"cell_angstrom": [10.5, 10.5, 30.0], "elements": "O O O Si O O O Si Si Si O O O O Si O O O O O O O O O O Si Si O O O Si Si O Si O O Si O O O Si Si Si O Si O O Si O O O O O O O O Si O Si O O Si Si O Si O Si Si O Si O O O Hf O O Hf O O Hf O O O Hf O O Hf Hf Hf O O Hf Hf O O O Hf Hf O O O O O O O Hf O Hf Hf Hf O O O O O O O Hf O O Hf O O Hf O Hf O O O Hf Hf O Hf O O O O O O O O Hf Hf O V O O V O O O O O Lu O O Lu V O O O V O O O O Lu Lu", "tags": "100111011010110110000010100110101110001000001010011100100010110000110111221221111112122221112211212222122111121212221111221121111111212112222121111111111111111111111111", "positions_angstrom": [[6.824, 9.818, 9.807], [8.244, 7.063, 5.392], [1.873, 1.411, 7.211], [4.168, 4.972, 14.277], [10.147, 5.108, 20.363], [1.862, 5.798, 10.255], [1.326, 9.439, 7.48], [7.748, 6.466, 11.235], [9.893, 2.673, 9.87], [7.905, 9.722, 8.687], [9.112, 1.282, 13.444], [9.821, 8.393, 6.67], [7.044, 7.902, 11.543], [9.547, 7.709, 14.353], [4.308, 3.884, 6.6], [10.13, 3.805, 14.71], [6.891, 5.316, 11.973], [9.495, 9.501, 9.017], [7.973, 9.884, 5.476], [5.726, 4.216, 5.877], [7.394, 2.097, 5.744], [3.8, 10.243, 7.705], [7.229, 2.753, 12.497], [7.485, 3.846, 7.793], [7.675, 6.078, 9.634], [7.238, 3.66, 6.181], [0.405, 1.994, 6.96], [0.789, 3.107, 10.614], [9.244, 6.55, 11.867], [1.698, 5.361, 7.947], [6.157, 3.892, 12.046], [2.68, 9.256, 8.328], [1.855, 0.59, 18.223], [3.286, 9.155, 11.307], [9.047, 1.641, 10.812], [7.784, 0.582, 7.806], [1.443, 4.853, 6.416], [3.001, 4.612, 5.906], [4.752, 5.463, 15.694], [8.394, 4.509, 5.402], [8.338, 4.94, 8.651], [3.43, 1.327, 7.601], [1.965, 6.646, 8.886], [0.536, 7.417, 8.943], [6.484, 9.394, 11.315], [4.382, 4.26, 8.204], [9.159, 4.088, 9.732], [0.031, 8.687, 8.073], [7.431, 8.528, 7.649], [2.583, 9.638, 9.913], [2.657, 9.946, 12.557], [3.399, 0.614, 15.522], [0.649, 3.451, 6.324], [0.347, 5.81, 5.613], [4.877, 9.399, 11.397], [4.195, 2.248, 6.513], [9.213, 5.822, 5.928], [9.158, 5.789, 7.555], [10.007, 7.659, 12.828], [9.852, 1.128, 6.08], [7.154, 0.107, 12.144], [1.82, 4.313, 10.933], [8.248, 0.815, 6.253], [3.086, 7.684, 8.267], [8.273, 8.459, 6.233], [10.147, 2.132, 8.356], [2.372, 6.463, 12.514], [4.364, 3.337, 9.576], [3.798, 1.894, 9.073], [8.121, 1.412, 12.197], [2.983, 7.568, 11.448], [3.28, 3.77, 10.655], [9.35, 0.671, 22.215], [5.427, 9.508, 22.916], [3.675, 6.296, 13.454], [4.153, 2.365, 24.113], [5.626, 5.828, 22.603], [1.676, 2.175, 20.85], [9.741, 7.594, 21.792], [2.598, 3.922, 20.459], [8.562, 9.959, 18.699], [6.099, 1.603, 14.935], [9.449, 1.354, 16.506], [3.046, 7.391, 23.86], [4.263, 1.377, 19.651], [1.258, 4.041, 22.42], [5.52, 2.295, 22.573], [7.98, 0.628, 23.751], [0.589, 6.037, 22.403], [5.692, 3.426, 10.519], [1.674, 4.383, 18.705], [5.621, 2.708, 18.645], [2.806, 4.044, 23.722], [3.607, 9.346, 24.308], [9.082, 3.405, 21.879], [7.427, 6.481, 21.572], [0.188, 2.239, 22.68], [2.398, 0.465, 19.998], [6.225, 7.776, 23.405], [7.075, 5.616, 24.1], [4.012, 3.948, 22.077], [6.54, 4.014, 22.196], [3.656, 6.434, 18.055], [8.94, 9.149, 23.713], [1.352, 7.986, 22.95], [0.243, 5.774, 18.39], [6.804, 6.246, 17.625], [3.355, 9.374, 14.536], [6.901, 7.244, 19.73], [8.201, 7.25, 23.274], [1.209, 7.369, 19.075], [9.349, 2.298, 24.232], [9.06, 4.513, 18.04], [1.675, 2.374, 24.285], [1.776, 5.799, 24.164], [1.33, 0.382, 22.744], [3.597, 9.244, 19.944], [3.435, 7.193, 19.951], [1.106, 9.649, 14.696], [5.21, 6.28, 20.319], [10.437, 9.478, 22.151], [4.08, 7.418, 22.201], [6.315, 8.932, 20.841], [8.45, 1.342, 18.272], [6.364, 10.185, 24.491], [3.072, 4.69, 17.199], [0.607, 9.807, 20.31], [7.261, 3.922, 19.724], [4.119, 4.006, 19.104], [0.655, 7.681, 15.654], [5.505, 10.112, 19.437], [1.789, 4.892, 12.432], [8.112, 3.942, 23.598], [2.758, 7.978, 15.762], [6.643, 0.567, 22.186], [2.271, 5.878, 21.0], [5.744, 8.443, 18.37], [6.874, 2.38, 24.081], [9.505, 5.674, 23.61], [4.03, 0.569, 22.237], [4.231, 5.656, 24.122], [10.126, 8.754, 18.864], [2.905, 0.764, 23.884], [1.411, 5.806, 16.58], [8.907, 3.85, 20.121], [9.593, 2.411, 19.532], [0.241, 9.075, 17.008], [8.204, 5.55, 16.916], [2.857, 4.183, 14.832], [9.57, 6.637, 16.712], [8.911, 7.206, 19.14], [4.427, 2.887, 16.843], [1.109, 7.18, 13.217], [4.965, 7.446, 16.585], [1.419, 2.897, 16.542], [5.126, 8.825, 14.944], [1.006, 0.642, 16.352], [1.207, 3.34, 14.938], [7.767, 4.727, 15.546], [7.145, 2.55, 17.247], [5.03, 4.055, 13.216], [4.904, 1.374, 16.073], [5.435, 0.48, 17.407], [1.315, 1.842, 14.156], [10.106, 9.05, 12.056], [6.772, 1.266, 19.52], [8.208, 2.571, 15.238], [0.514, 0.164, 13.0]]}, "run_times": ["melt and quench of 2 cells with the learned potential PET-MAD, 64 runs (168 atoms): 2,407 to 5,410 s each on 4 vCPUs (AMD EPYC, Intel Xeon).", "r²SCAN relaxation, 128 runs (168 atoms): 108 to 1,601 s each on 16 vCPUs (AMD EPYC, Intel Xeon).", "HSE06 single point, 4 runs (168 atoms): 664 to 1,218 s each on 16 vCPUs (AMD EPYC, Intel Xeon)."]}